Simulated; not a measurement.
{"formula": "RbBa4F10", "space_group": "I4/mmm", "property": "band gap", "method": {"name": "HSE06, without phonons or spin–orbit coupling", "program": "dft", "known_error": "In our tests HSE06 left no gap in two magnets that are measured to have one of about 1 eV or more."}, "notes": ["The calculation keeps the crystal's symmetry, so it could miss a gap that needs orbitals or charges to order, or atoms to pair.", "The remaining notes are on the crystal's structure and ground state.", "r²SCAN can give a metal moments that are too large, or that the real one lacks, and can choose the wrong order."], "caution": "The crystal's structure or ground state is in some doubt; see the notes after the results.", "structure": {"cell": {"a": 4.372, "c": 32.151}, "sites": [["Rb", "2a", 0, 0, 0], ["Ba", "4e", 0, 0, 0.2017], ["Ba", "4e", 0, 0, 0.3949], ["F", "4d", 0, 0.5, 0.25], ["F", "8g", 0, 0.5, 0.0575], ["F", "8g", 0, 0.5, 0.1535]], "relaxed_in": "r²SCAN", "starting_structure": "a calculated one from the Alexandria database"}, "values": {"band_gap_eV": 0.0, "sizes_of_the_largest_moments_within_atomic_spheres_μB": {"F": 0.26}}, "ground_state": {"method": "r²SCAN", "program": "dft", "energy_above_hull_meV_per_atom": 56, "band_gap_eV": 0.0, "magnetic_order": "antiferromagnetic", "kind_of_order_is_decided_in_this_method": false}, "notes_on_the_results": {"notes": ["The remaining notes are on the crystal's structure and ground state.", "The magnetic order is undecided, since the lowest states are too close to rank with confidence.", "A distortion to a lower symmetry strains the crystal by up to 2.2%, which is averaged out in the structure that is given.", "The ground state's Fermi level lies about 0.2 eV below a gap of about 7.1 eV, with 1 hole between them for every 15 atoms. The crystal's carriers and moments are those of holes in its anions' p bands. A functional without exact exchange spreads such holes too far, and so can a hybrid on the same symmetric structure. A real crystal would probably trap them, on single anions or in bonds between two, and not be a magnetic metal."]}, "run_times": {"this_property": ["HSE06 single point with band energies (15 atoms, 49 k-points, bands at 7 k-points, spin-polarised): 63 s on 16 vCPUs (Intel Xeon)."]}}